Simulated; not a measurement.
{"formula": "NbAg2Au8", "space_group": "C2/m", "property": "orbital make-up of the electronic states", "method": {"name": "r²SCAN, with Löwdin's projections of the states", "program": "our DFT code", "known_error": "In our tests on 61 crystals, our DFT code and VASP agreed within 0.05 eV on a centre and 1 point on a share nine times in ten, but another choice of orbitals often changes a share by 10 to 60% of itself, and typically moves a centre by 0.1 eV, or by 0.3 for an early metal's d and 0.7 for a metal's p."}, "notes": ["Our DFT code projects the states on free atoms' orbitals, made orthogonal by Löwdin's method, and our own script averages over energy, so counts and shares are approximate.", "A shell's centre is the mean energy of the middle 80% of its filled states, over all its element's atoms, and its marks are the means around their 10% and 90% points. Its count includes its share of the bonds, so a formally empty shell has one too.", "Energies are from the Fermi level, and states are counted down to −12 eV, or −17 for Nb 4d. A shell may have gaps between its marks, so its centre is a mean and needn't be a level. Weight in a distant band can pull a mark far out, and the centre too.", "Densities of states are of both spins, and are converged to about 5%, except beside narrow peaks and in dips. Those at the Fermi level are averaged over about 0.1 eV, so beside a steep edge they take in its tail.", "The rest of the states lies in shells that aren't named, such as most elements' outer s, or in no orbital, as between the atoms. Most metals' empty p shells aren't projected on, so their neighbours' counts and shares take in part of that weight.", "These states are calculated without spin–orbit coupling, which would split Au 5d."], "structure": {"cell": {"a": 14.781, "b": 4.1, "c": 6.594, "beta": 106.45}, "sites": [["Nb", "2a", 0, 0, 0], ["Ag", "4i", 0.2744, 0, 0.3646], ["Au", "4i", 0.0909, 0, 0.4468], ["Au", "4i", 0.1793, 0, 0.9092], ["Au", "4i", 0.3651, 0, 0.8188], ["Au", "4i", 0.455, 0, 0.2666]], "relaxed_in": "r²SCAN", "starting_structure": "a calculated one from the Alexandria database"}, "values": {"filled_shells": {"Nb 4d": {"electrons_per_atom": 4.4, "centre_eV": -2.83, "lower_mark_eV": -6.7, "upper_mark_eV": -0.3}, "Ag 4d": {"electrons_per_atom": 9.9, "centre_eV": -4.62, "lower_mark_eV": -6.3, "upper_mark_eV": -3.0}, "Au 5d": {"electrons_per_atom": 9.7, "centre_eV": -4.72, "lower_mark_eV": -6.6, "upper_mark_eV": -2.8}}, "states_at_the_fermi_level_per_eV_per_atom": 0.32, "mean_states_per_eV_per_atom_in_ranges_from_the_fermi_level": {"−1.5 to 0 eV": 0.37, "−0.3 to 0 eV": 0.33, "0 to 0.3 eV": 0.35, "0 to 1.5 eV": 0.5}, "shares_at_the_fermi_level_percent": {"Nb 4d": 50, "Au 5d": 19, "Ag 4d": 2, "the rest": 29}, "states_at_the_fermi_level_per_eV_per_atom_of_its_element": {"Nb 4d": 1.74, "Ag 4d": 0.032, "Au 5d": 0.084}}, "ground_state": {"method": "r²SCAN", "program": "our DFT code", "energy_above_hull_meV_per_atom": 34, "magnetic_order": "none"}, "notes_on_the_results": {"notes": ["Within 1.5 eV of the Fermi level the density of states, per eV and atom and averaged over about 0.1 eV, is highest (0.69) at +0.90 eV. Within 1.5 eV of the Fermi level it is lowest (0.30) at +0.05 eV."]}, "run_times": {"this_property": ["Our DFT code, r²SCAN single point with density of states (11 atoms, 486 k-points, 3,179-point k-mesh for the density of states): 79 s on 16 vCPUs (AMD EPYC)."]}}